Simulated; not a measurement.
{"formula": "CsYAuTe3", "space_group": "Cmcm", "property": "optical response and colour of a metal", "method": {"name": "r²SCAN+rVV10", "program": "dft", "known_error": "In our tests on 21 metals, its reflectance near 633 nm missed the measured one by 4 percentage points in the median, but by 19 to 28 in copper, TiN and AuAl₂, and in an earlier test by 38 in VN."}, "notes": ["The spectrum is that of independent particles, without local fields or spin–orbit coupling. The free electrons' damping isn't calculated, but taken as 0.1 eV. The transitions between bands are smeared by 0.1 eV, and their lifetimes, which would smooth peaks and dips, are left out.", "A reflectance is a flat surface's at normal incidence, and the colour is that of its mirror reflection in daylight. They and ε are means over polarisations. The film is free-standing and has that mean ε, and the sunlight is AM1.5G. The sphere is far smaller than the wavelength, and a value for a range is a mean over photon energy. The dip is the lowest clear local minimum from 390 to 750 nm, and its place is only rough.", "The lowest plasmon is taken as the first energy at which ε₁ rises through zero with an ε₂ under 2, or under 5 if that zero is sharp. The strongest peak of energy loss can lie far higher."], "structure": {"cell": {"a": 4.218, "b": 17.435, "c": 11.331}, "sites": [["Cs", "4c", 0, 0.2488, 0.25], ["Y", "4a", 0, 0, 0], ["Au", "4c", 0, 0.536, 0.25], ["Te", "4c", 0, 0.9325, 0.25], ["Te", "8f", 0, 0.3761, 0.5496]], "relaxed_in": "r²SCAN+rVV10", "starting_structure": "a calculated one from the Open Quantum Materials Database"}, "values": {"unscreened_plasma_energy_of_free_electrons_eV": 2.02, "least_unscreened_plasma_energy_over_polarisations_eV": 0.29, "polarisation_of_plasmon_and_onset": "along a", "lowest_plasmon_eV": 1.5, "interband_onset_eV": null, "width_of_clear_window_above_plasmon_eV": 0.0, "reflectance_percent": {"450 nm": 28, "550 nm": 20, "633 nm": 16, "650 nm": 15}, "permittivity_at_633_nm": {"ε1": 5.2, "ε2": 1.4}, "dip_in_reflectance": {"wavelength_nm": 690, "reflectance_percent": 14}, "interband_ε2": {"0.5 eV": 17, "0.75 eV": 8.2, "1 eV": 4.2, "1.25 eV": 3.8, "1.5 eV": 1.6, "2 eV": 1.3, "3 eV": 4.6, "5 eV": 5.9}, "colour_CIELAB": {"L*": 52, "a*": -2, "b*": -13, "C*": 13}, "sunlight_absorbed_by_an_opaque_piece_percent": 71, "daylight_through_a_10_nm_film_percent": 80, "width_of_hyperbolic_range_eV": 0.54, "absorption_of_a_small_sphere_in_water_um2_per_um3": {"400 to 700 nm": 4.4, "700 to 1350 nm": 13}, "mean_interband_ε2_from_800_to_2500_nm": 6.3}, "ground_state": {"method": "r²SCAN+rVV10", "program": "dft", "energy_above_hull_meV_per_atom": 50, "magnetic_order": "none"}, "notes_on_the_results": {"notes": ["The free electrons' plasma energy is 2.02 eV (2.6 along a, 0.3 along b and 2.4 along c). The plasmon is given for light polarised along a, where the crystal conducts best. With the transitions between bands, the lowest plasmon lies at 1.50 eV, where that polarisation's ε₁ rises through zero and ε₂, with the free electrons' part, is 2.1. With such a loss a zero counts only if its width is under a fifth of its energy, and this one's width is 0.27 eV, which depends on the assumed damping. By axis, the lowest plasmons are: 1.50 eV along a, none under 8 eV (a zero at 6.01 eV is too damped) along b and 1.32 eV along c.", "Up to 8 eV, the mean ε₂ of the transitions between bands has local peaks of 10 at 3.5 eV and 7.3 at 5.6 eV. For light polarised along a, the ε₂ of the transitions between bands is already over 1 at 0.3 eV, the lowest energy that is looked at, so no onset is given. But it falls under 1 higher up. Counting only energies below 5 eV, it stays there longest from 1.84 eV, and that stretch ends at 2.19 eV. It is over 1 at the plasmon, so no clear window, in which it would stay under 1, opens there.", "At 633 nm, by axis, ε is 3.7 + 0.75i along a, 6.8 + 2.8i along b and 5.1 + 0.67i along c. Depending on the polarisation, it reflects 10% along a, 22% along b and 15% along c, a contrast of 12 points.", "Between 0.5 and 5 eV, a small sphere of it in water absorbs with its most prominent peak at 1.10 eV, where its cross-section for each volume is 27 μm² per μm³ and ε is −3.3 + 1.9i for the polarisation that absorbs most. By 5 eV that cross-section has risen further, to 40. The sphere's plasmon needs ε₁ near −3.5 and a small ε₂.", "From 0.65 eV to 1.19 eV the crystal is hyperbolic: ε₁ is negative for one polarisation and positive for another, and in both larger in size than ε₂. The loss matters least at 0.92 eV, where ε is −7.4 + 12i along a, 9.5 + 2.6i along b and −9.1 + 3.1i along c. Its lower end is set by the negative ε₁, and just beyond it ε is −22 + 23i along c. Its upper end is set by the negative ε₁, and just beyond it ε is −1.6 + 1.6i along c."]}, "run_times": {"this_property": ["r²SCAN+rVV10 single point with independent-particle optics (12 atoms, 144 k-points, 209 bands, k·p interpolation between the k-points): 2.2 min on 16 vCPUs (Intel Xeon)."]}}